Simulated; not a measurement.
{"formula": "RbMg(CO3)2", "space_group": "C2/c", "property": "band gap", "method": {"name": "HSE06, without phonons or spin–orbit coupling", "program": "dft", "known_error": "We have no test on such magnets, and in our tests on 44 magnetic insulators of 3d metals HSE06 missed the measured gap by 0.7 eV on average."}, "notes": ["Coordinates of k are in the reciprocal axes of the conventional cell.", "The remaining notes are on the crystal's structure and ground state.", "r²SCAN can give a metal moments that are too large, or that the real one lacks, and can choose the wrong order."], "caution": "The crystal's structure or ground state is in some doubt; see the notes after the results.", "structure": {"cell": {"a": 8.516, "b": 9.524, "c": 6.983, "beta": 109.77}, "sites": [["Rb", "4e", 0, 0.1054, 0.25], ["Mg", "4e", 0, 0.6675, 0.25], ["C", "8f", 0.2025, 0.394, 0.1968], ["O", "8f", 0.0874, 0.3319, 0.0559], ["O", "8f", 0.1588, 0.1678, 0.7161], ["O", "8f", 0.1795, 0.4828, 0.7528]], "relaxed_in": "r²SCAN", "starting_structure": "a calculated one from the Alexandria database"}, "values": {"band_gap_eV": 0.19, "gap_type": "direct", "valence_top_at": "zone-boundary point k = (0, 1, 0)", "conduction_bottom_at": "zone-boundary point k = (0, 1, 0)", "least_direct_gap_eV": 0.19, "sizes_of_the_largest_moments_within_atomic_spheres_μB": {"O": 0.13}}, "ground_state": {"method": "r²SCAN", "program": "dft", "energy_above_hull_meV_per_atom": 77, "band_gap_eV": 0.0, "magnetic_order": "ferromagnetic", "kind_of_order_is_decided_in_this_method": false}, "notes_on_the_results": {"notes": ["Both edges belong to the minority spin.", "The remaining notes are on the crystal's structure and ground state.", "The magnetic order is undecided, since a rougher run with opposed spins, which are slight within the atomic spheres, ended near or below parallel spins and wasn't followed up.", "The crystal's carriers and moments are those of holes in its anions' p bands. A functional without exact exchange spreads such holes too far, and so can a hybrid on the same symmetric structure. A real crystal would probably trap them, on single anions or in bonds between two, and not be a magnetic metal."]}, "run_times": {"this_property": ["HSE06 single point with band energies, 2 runs (20 atoms, 63 k-points, spin-polarised): 69 s (bands at 7 k-points) and 1.9 min (bands at 5 k-points) on 16 vCPUs (Intel Xeon)."]}}